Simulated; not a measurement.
{"formula": "HfO2", "space_group": "P2_1/c", "property": "point defect", "of": {"defect": "F on O's site", "site": ["O", "4e", 0.4302, 0.1667, 0.6556]}, "method": {"name": "HSE06 supercell at one k-point, with the atoms relaxed from where r²SCAN left them after a search in PBEsol, and corrected for its size, with r²SCAN's changes of energy in a larger supercell of 144 atoms", "program": "VASP 6.6.1, with our DFT code for the band gap and the permittivities, and pydefect 0.10.1 for the correction", "known_error": "Twenty donors' levels were 0.13 eV from measured ones on average, but the eight deeper than 0.1 eV were 0.3 off and the worst 1.2; those tests had no larger supercell and no relaxation in the hybrid."}, "notes": ["Only the nearest neighbours are listed, so longer bonds may be left out. An element's sites are numbered in the order in which the structure lists them.", "The remaining notes are on the crystal's structure and ground state.", "The gap in r²SCAN is typically 20 to 30% too narrow, by our tests."], "caution": "Some of these results are doubtful; see the notes after them.", "structure": {"cell": {"a": 5.115, "b": 5.181, "c": 5.296, "beta": 99.48}, "sites": [["Hf", "4e", 0.2238, 0.0419, 0.2918], ["O", "4e", 0.0519, 0.7424, 0.5216], ["O", "4e", 0.4302, 0.1667, 0.6556]], "relaxed_in": "r²SCAN", "starting_structure": "a measured one from the Crystallography Open Database"}, "values": {"host_band_gap_eV": 5.72, "stable_charges": null, "transition_levels": [{"charges": "+1/0", "above_valence_band_eV": null, "below_conduction_band_eV": null}, {"charges": "0/-1", "above_valence_band_eV": null, "below_conduction_band_eV": null}]}, "ground_state": {"method": "r²SCAN", "program": "our DFT code", "energy_above_hull_meV_per_atom": 0, "magnetic_order": "none"}, "notes_on_the_results": {"notes": ["Charges from +1 to −1 were calculated, in a supercell of 72 atoms whose images lie 9.5 Å apart. There, at one mean-value k-point, away from Γ, VASP relaxed 39 defect structures with PBEsol, and then, with r²SCAN, the best at each charge that the defect held. A relaxation stops, often at its first step in the second functional, once it is predicted to gain under 4 meV more in the first or 8 meV in the second, and that gain is counted. One that runs out of steps may have up to 50 meV left. The size correction (after Kumagai and Oba) uses a static permittivity of 15 to 20 by axis. Each of two sites of O had its own search through the charges. The numbers here are for the site O2, on which the defect costs least in r²SCAN, to within 0.05 eV, at a charge of 0.", "VASP then relaxed the perfect cell and four of the defect's structures in HSE06, on the same lattice. The perfect cell's atoms moved by up to 0.01 Å, which gained 0.02 eV, and the defect's structures were given the same moves beforehand. The valence-band top is the perfect cell's highest level, moved by r²SCAN's step from its k-point to the true top. The gap of 5.72 eV is HSE06's by our DFT code on r²SCAN's structure, plus the 0.03 eV by which relaxing widened it at the cell's k-point. These values leave out spin–orbit coupling, which hardly changes the ground state's gap.", "With r²SCAN, VASP also relaxed the states that are stable or nearly so in a larger supercell, of 144 atoms whose images lie 12.4 Å apart, and corrected them likewise. That changed their energies by 0.00 eV at +1, 0.00 eV at 0 and −0.01 eV at −1. HSE06 wasn't run in that cell, and its energies at those charges are given the same changes.", "As the Fermi level rises through the gap, the defect's charge seems to go from +1 to 0, then −1. (+1/0) isn't settled: at a charge of 0, the study in r²SCAN, with self-interaction taken out, traps its electron, and the hybrid binds it less than that study does, and by under 0.6 eV if at all, starting from a structure from that study. Whatever that state's energy, the charges +1 and −1 cross 5.54 eV above the valence-band top and 0.18 eV below the conduction-band bottom, so the donor level is at least that deep. (0/−1) isn't settled: at a charge of 0, the study in r²SCAN, with self-interaction taken out, traps its electron, and the hybrid binds it less than that study does, and by under 0.6 eV if at all, starting from a structure from that study. The charge of −1 may not be stable at all, since the state at a charge of 0 may lie lower.", "Counting from the valence-band top, the study from r²SCAN's energies, in HSE06's gap of 5.69 eV on r²SCAN's structure, has (+1/0) at 5.24 eV; (0/−1) unsettled at 5.57 eV. That study's energy at a charge of 0 isn't plain r²SCAN's, whose self-interaction tends to spread a carrier. The trapped electron's energy is taken from its orbital, as calculated in the same structure without that carrier. Not all of that study's levels are settled.", "At a charge of +1, it has 3 Hf at 2.15 to 2.27 Å and 2 O at 2.47 to 2.53 Å, where O had 3 Hf at 2.04 to 2.13 Å and 2 O at 2.53 to 2.56 Å. At a charge of −1, it has 3 Hf at 2.11 to 2.29 Å and 1 O at 2.47 Å, where O had 3 Hf at 2.04 to 2.13 Å and 1 O at 2.56 Å, and lies 0.3 Å off the site.", "The defect's own relaxation in HSE06 gained 0.00 eV at +1 and 0.04 eV at −1. With self-interaction taken out, the study in r²SCAN traps an electron 0.45 eV from the conduction-band bottom, at a charge of 0. Methods can differ by half an eV or more on such a carrier, even on one structure.", "The levels on the other site are only for information, and are from r²SCAN's energies in the first supercell, counted from HSE06's valence-band top. On O1 it costs 0.48 eV more in mid-gap, and has (+1/−1) at 5.31 eV; (−1/−2) at 5.36 eV; (−2/−3) at 5.66 eV.", "These further numbers aren't settled. A state at a charge of 0 isn't counted, since a carrier is bound less than in r²SCAN with its self-interaction taken out. If it is counted, then by HSE06's own states, at +1, 0 and −1, (+1/0) lies 0.25 eV below the conduction-band bottom, and (0/−1) lies 0.11 eV below the conduction-band bottom.", "HSE06 often makes so wide a gap too narrow, by a few tenths of an eV or, in the widest, by over 2 eV, so levels may lie further from one edge or both than is given, and one just inside the true gap may be missed."]}, "run_times": {"this_property": ["Our DFT code, r²SCAN single point (12 atoms, 72 k-points): 15 s on 4 vCPUs (Intel Xeon).", "Our DFT code, HSE06 single point with band energies (12 atoms, 40 k-points, bands at 5 k-points): 63 s on 16 vCPUs (Intel Xeon).", "Our DFT code, r²SCAN single point with band energies (12 atoms, 126 k-points, bands at 4 k-points): 15 s on 4 vCPUs (Intel Xeon).", "Our DFT code, r²SCAN DFPT Γ-point phonons, permittivity and Born charges with their ground state (12 atoms, 72 k-points, further k-points of its own for the field's response): 29 s on 16 vCPUs (Intel Xeon).", "pydefect, finite-size charge corrections, 55 runs: 2 to 4 s each on 4 vCPUs, summing to 2.1 min.", "Its runs, timed or not, include those on the perfect crystal, and the semilocal search for the defect's structures."]}}